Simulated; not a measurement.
{"formula": "Cu2MnInS4", "space_group": "I-42m", "property": "relaxed structure and formation energy", "method": {"name": "r²SCAN", "program": "dft", "known_error": "On magnetic metals in our tests, it missed measured formation enthalpies by 0.08 eV per atom and volumes by 2% on average. Its competing phases and elements may have used any of our builds. Put on one zero, their energies agreed within 0.13 meV per atom in nine of ten, but about one magnetic run in fifty ended in another state."}, "notes": ["A learned potential took the relaxation's first steps, and DFT finished it. No distortion of lower symmetry was looked for, except any that an order of spins or orbitals brings, so the crystal may be unstable against one.", "The hull is built from a list of measured and predicted phases of these elements, in the same method. Most of those were relaxed by a learned potential and then loosely by DFT, which in a few left the potential's cell as it was.", "In our tests the cohesive energies of 22 transition metals missed by 0.4 eV per atom on average, and a compound carries its elements' errors in proportion.", "The states at the Fermi level are averaged over about 0.1 eV.", "Our list of phases has no other structure of this formula, so none was compared.", "Without a U, r²SCAN can turn an insulating sulfide or selenide with moments into a metal, as r²SCAN did GaV₄S₈ in our tests, though most such metals had no gap in HSE06 either.", "r²SCAN can give a metal moments that are too large, or that the real one lacks, and can choose the wrong order."], "caution": "Some of these results are doubtful; see the notes after them.", "structure": {"cell": {"a": 5.453, "c": 10.813}, "sites": [["Cu", "4d", 0, 0.5, 0.25], ["Mn", "2a", 0, 0, 0], ["In", "2b", 0, 0, 0.5], ["S", "8i", 0.2402, 0.2402, 0.1353]], "relaxed_in": "r²SCAN", "before_relaxation": {"source": "a calculated one from the Alexandria database", "space_group": "I-42m", "cell": {"a": 5.476, "c": 10.828}, "sites": [["Cu", "4d", 0, 0.5, 0.25], ["Mn", "2a", 0, 0, 0], ["In", "2b", 0, 0, 0.5], ["S", "8i", 0.2362, 0.2362, 0.1345]]}}, "values": {"formation_energy_eV_per_atom": -0.674, "energy_above_hull_meV_per_atom": 7, "cohesive_energy_eV_per_atom": 3.83, "band_gap_eV": 0.0, "states_at_fermi_level_per_eV_per_atom": 0.4, "unenhanced_sommerfeld_coefficient_mJ_per_K2_per_mol_of_atoms": 0.95, "density_g_per_cm3": 4.39, "volume_Å3_per_atom": 20.1, "magnetic_order": "ferromagnetic", "kind_of_order_is_decided_in_this_method": true, "net_moment_μB_per_formula_unit": 4.0, "dimensions_of_bonding": 3, "is_polar": false, "nearest_neighbours_Å": {"Cu–S": 2.29, "Mn–S": 2.36, "In–S": 2.48}, "neighbours": {"Cu": "4 S at 2.29 Å [CuS₄ tetrahedron, angles 107 to 115°]", "Mn": "4 S at 2.36 Å [MnS₄ tetrahedron, angles 103 to 113°]", "In": "4 S at 2.48 Å [InS₄ tetrahedron]", "S": "2 Cu at 2.29 Å, 1 Mn at 2.36 Å and 1 In at 2.48 Å"}, "shortest_distances_of_other_pairs_Å": {"Cu–Mn": 3.84, "Cu–In": 3.84, "Cu–Cu": 3.86, "Mn–In": 3.86}, "lowest_mixture_of_other_formulas": [{"formula": "Cu2InS3", "space_group": "Fdd2", "share_of_atoms": 0.75, "formation_energy_eV_per_atom": -0.535, "structure_is_from": "Alexandria"}, {"formula": "MnS", "space_group": "F-43m", "share_of_atoms": 0.25, "formation_energy_eV_per_atom": -1.12, "structure_is_from": "the Materials Project"}], "energy_above_that_mixture_meV_per_atom": 7}, "notes_on_the_results": {"notes": ["Through its 4 S, Cu shares corners with 4 Cu (Cu–S–Cu 114°), 4 Mn and 4 In. Through its 4 S, Mn shares corners with 8 Cu and 4 In. Through its 4 S, In shares corners with 8 Cu and 4 Mn.", "The formation energy is relative to fcc Cu, antiferromagnetic δ-Mn (lower in r²SCAN than its usual form), tetragonal In and orthorhombic S₈.", "The MnS in the mixture lies 45 meV per atom below its usual form, which is in space group Fm-3m (COD 9008675).", "The Mn ions lie on a symmetry axis and, by a rough count from the net moment, may have their d level partly filled. Uniform strains that split it led to no clearly lower state, but no run started from a Jahn–Teller distortion that alternates from ion to ion. So r²SCAN could have missed a gap that needs such a distortion, or an order of the orbitals or charges."]}, "run_times": {"relaxation_and_ground_state": ["The learned potential PET-OMat, first guess at the structure, which DFT may not use (8 atoms): 14 s on 4 vCPUs (AMD EPYC).", "r²SCAN single point, 8 runs (8 atoms, spin-polarised): from 12 s (75 k-points) to 44 s (600 k-points) on 4 vCPUs (AMD EPYC), summing to 2.9 min.", "r²SCAN single point, 6 runs (spin-polarised): from 12 s (16 atoms, 144 k-points, light settings) to 83 s (32 atoms, 150 k-points) on 16 vCPUs (AMD EPYC), summing to 3.9 min.", "r²SCAN relaxation, 4 runs (spin-polarised): from 13 s (8 atoms, 245 k-points, 5 steps) to 79 s (32 atoms, 60 k-points, 4 steps) on 16 vCPUs (AMD EPYC), summing to 2.5 min.", "r²SCAN single point with band energies (8 atoms, 600 k-points, bands at 153 k-points, spin-polarised): 34 s on 16 vCPUs (AMD EPYC).", "r²SCAN single point with band energies (8 atoms, 600 k-points, bands at 3 k-points, spin-polarised): 40 s on 4 vCPUs (AMD EPYC).", "Together these used 2.1 vCPU-hours."]}}